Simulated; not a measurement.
{"formula": "AsTe2", "space_group": "P2_1", "property": "spin–orbit splittings at the band edges", "method": {"name": "r²SCAN with spin–orbit coupling", "program": "dft", "known_error": "In our tests on 11 semiconductors with no atom heavier than tellurium, r²SCAN's split-off energies were typically 5% under the measured ones (in Carrier and Wei, arXiv:cond-mat/0403409), while its gaps are usually too narrow, and its spin splittings have had only one test against measurement (Sakano et al., arXiv:1205.3005)."}, "notes": ["The bands, and so the gap, were made self-consistent with spin–orbit coupling, with no atom moved.", "The remaining notes are on the crystal's structure and ground state.", "With spin–orbit coupling a gap in r²SCAN+rVV10 is usually too narrow, so it needn't be nearer the real one than the gap without."], "caution": "The crystal's structure or ground state is in some doubt; see the notes after the results.", "values": {"r²SCAN_gap_without_the_coupling_eV": 0.14, "r²SCAN_gap_with_the_coupling_eV": 0.0}, "structure": {"cell": {"a": 7.963, "b": 11.249, "c": 8.626, "beta": 105.52}, "sites": [["As", "2a", 0.0656, 0.0053, 0.1527], ["As", "2a", 0.05, 0.5, 0.3829], ["As", "2a", 0.2467, 0.7815, 0.9248], ["As", "2a", 0.3503, 0.7873, 0.4592], ["Te", "2a", 0.0087, 0.7731, 0.636], ["Te", "2a", 0.018, 0.7767, 0.1162], ["Te", "2a", 0.2832, 0.0101, 0.9571], ["Te", "2a", 0.2866, 0.0137, 0.4448], ["Te", "2a", 0.2708, 0.4972, 0.6808], ["Te", "2a", 0.2853, 0.5172, 0.2037], ["Te", "2a", 0.4189, 0.2744, 0.7193], ["Te", "2a", 0.4368, 0.294, 0.2401]], "relaxed_in": "r²SCAN+rVV10", "starting_structure": "a guess, made by putting other elements into another crystal's structure, and relaxing or resizing it with learned potentials"}, "ground_state": {"method": "r²SCAN+rVV10", "program": "dft", "energy_above_hull_meV_per_atom": 48, "magnetic_order": "none"}, "notes_on_the_results": {"notes": ["With the coupling any gap is under 0.05 eV in this functional, so there are no band edges to tell of.", "HSE06 with the coupling keeps a gap, of 0.27 eV.", "The remaining notes are on the crystal's structure and ground state.", "In r²SCAN+rVV10, a gap as narrow as this crystal's is often half the real one, or less.", "Spin–orbit coupling takes the ground state's density of states at the Fermi level from 0.00 to 0.02 per eV per atom."]}, "run_times": {"this_property": ["r²SCAN single point (24 atoms, 12 k-points): 39 s on 4 vCPUs (AMD EPYC).", "r²SCAN single point (24 atoms, 60 k-points): 26 s on 16 vCPUs (AMD EPYC).", "r²SCAN single point with band energies, 4 runs (24 atoms, 36 k-points): from 28 s (bands at 10 k-points) to 88 s (bands at 87 k-points) on 16 vCPUs (AMD EPYC), summing to 3.4 min.", "r²SCAN+SOC single point with band energies (24 atoms, 20 k-points, with a search for the band edges over many further k-points): 7.9 min on 16 vCPUs (AMD EPYC).", "Together these used 3.2 vCPU-hours."]}}